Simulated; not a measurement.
{"formula": "C6H11N2O4P", "space_group": "P-1", "property": "effective masses", "method": {"name": "r²SCAN+rVV10 without spin–orbit coupling or phonons, as the bare bands' conductivity masses, averaged over each edge's carriers at 300 K", "program": "The DFT code and BoltzTraP2 26.3.1"}, "notes": ["A carrier's mass is the harmonic mean over directions.", "The distance to the next band is the least at one k-point, among the states within 0.1 eV of the edge.", "A density-of-states mass gives the effective density of states at 300 K, and can lie under the conductivity mass where a band isn't parabolic.", "Values are capped at 50 mₑ. A heavier mass is only rough, and the interpolation's noise can make it far too light.", "Coordinates of k are in the reciprocal axes of the conventional cell.", "The remaining notes are on the crystal's structure and ground state.", "In a crystal of molecules, the gap in r²SCAN+rVV10 was typically 35 to 45% narrower than by G₀W₀ in our tests."], "caution": "Some of these results are doubtful; see the notes after them.", "structure": {"cell": {"a": 4.421, "b": 9.613, "c": 10.257, "alpha": 92.02, "beta": 90.14, "gamma": 101.44}, "sites": [["C", "2i", 0.0603, 0.3153, 0.0073], ["C", "2i", 0.0714, 0.1875, 0.2438], ["C", "2i", 0.1044, 0.8846, 0.8591], ["C", "2i", 0.1114, 0.821, 0.9781], ["C", "2i", 0.2352, 0.3871, 0.1101], ["C", "2i", 0.2442, 0.3245, 0.2306], ["H", "2i", 0.0388, 0.0074, 0.3509], ["H", "2i", 0.1242, 0.8611, 0.5766], ["H", "2i", 0.0569, 0.3662, 0.9149], ["H", "2i", 0.1661, 0.5166, 0.3753], ["H", "2i", 0.2322, 0.9917, 0.8456], ["H", "2i", 0.2471, 0.8766, 0.0588], ["H", "2i", 0.2604, 0.1501, 0.4251], ["H", "2i", 0.3652, 0.4943, 0.0997], ["H", "2i", 0.2976, 0.2283, 0.7239], ["H", "2i", 0.4109, 0.5229, 0.6925], ["H", "2i", 0.4762, 0.3453, 0.4066], ["P", "2i", 0.2391, 0.7457, 0.3601], ["O", "2i", -0.0199, 0.1623, 0.6842], ["O", "2i", 0.0352, 0.592, 0.374], ["O", "2i", 0.3994, 0.7999, 0.4883], ["O", "2i", 0.4776, 0.7282, 0.2517], ["N", "2i", 0.0623, 0.1176, 0.3681], ["N", "2i", 0.4045, 0.404, 0.3361]], "relaxed_in": "r²SCAN+rVV10", "starting_structure": "a measured one from the Crystallography Open Database"}, "values": {"electron_mass_mₑ": 6.7, "electron_masses_by_direction_mₑ": {"at 3° from a": 3.0, "at 4° from the normal to the ac plane": 9.3, "normal to the ab plane": "over 50"}, "electron_density_of_states_mass_mₑ": 7.0, "effective_density_of_conduction_states_at_300_K_per_cm3": 4.6e+20, "conduction_bottom_at": "Γ", "distance_to_the_next_conduction_band_eV": 0.05, "hole_mass_mₑ": 12, "hole_masses_by_direction_mₑ": {"along a": 4.3, "at 16° from [011]": "over 50", "at 20° from [01−1]": "over 50"}, "hole_density_of_states_mass_mₑ": 10, "effective_density_of_valence_states_at_300_K_per_cm3": 8e+20, "valence_top_at": "near k = (−0.52, 0.29, 0.42)", "distance_to_the_next_valence_band_eV": 0.1}, "ground_state": {"method": "r²SCAN+rVV10", "program": "dft", "energy_above_hull_meV_per_atom": 125, "magnetic_order": "none"}, "notes_on_the_results": {"notes": ["Electrons, whose edge lies at Γ: 2.95 mₑ at 3° from a, 9.32 at 4° from the normal to the ac plane and 440 normal to the ab plane, with a harmonic mean of 6.69. Their density-of-states mass, with all bands and valleys, is 6.98 mₑ. At the edge's own wavevector, the next band lies 0.17 eV higher. Among the states within 0.1 eV of the edge, that vertical distance falls to about 0.05 eV.", "Holes, whose edge lies at a point near k = (−0.52, 0.29, 0.42): 4.29 mₑ along a, 60 at 16° from [011] and 200 at 20° from [01−1], with a harmonic mean of 11.8. Their density-of-states mass, with all bands and valleys, is 10.1 mₑ. At the edge's own wavevector, the next band lies 0.16 eV lower. Among the states within 0.1 eV of the edge, that vertical distance falls to about 0.10 eV.", "HSE06 puts the valence top at zone-boundary point k = (0.5, −0.5, 0), so the holes' masses may differ from these.", "The remaining notes are on the crystal's structure and ground state.", "The crystal's relaxation moved far from the starting structure.", "Its volume ends 8% smaller than in the measured structure from which it began. The calculation leaves out thermal and zero-point expansion.", "Another structure of this formula, in space group Pnma, made of separate C₆H₉N₂ and H₂PO₄ groups whose atoms are bonded differently, lies 7 meV per atom below the crystal."], "on_the_method": {"known_error": "We have no test on crystals of molecules or on bands as narrow as its electrons' and holes', whose masses depend strongly on the functional, and whose real carriers often hop as small polarons."}}, "run_times": {"this_property": ["r²SCAN+rVV10 single point with band energies, 5 runs (48 atoms, 20 k-points): from 7 s (bands at 1 k-point) to 77 s (bands at 320 k-points) on 16 vCPUs (Intel Xeon), summing to 2.7 min.", "BoltzTraP2, band interpolation and Boltzmann transport (48 atoms, 4 bands, 324 irreducible k-points): 3 s on 4 vCPUs (AMD EPYC).", "Together these used 43 vCPU-minutes."]}}